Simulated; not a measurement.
{"formula": "AgHgSI", "space_group": "Pmma", "property": "lattice thermal conductivity", "of": {"temperature_K": 300}, "method": {"name": "the phonons' Boltzmann equation with three-phonon, four-phonon and isotope scattering, and wave-like tunnelling between branches, on forces from r²SCAN+rVV10", "program": "The DFT code, phono3py 4.13 and FourPhonon 1.3, with our own scripts for the force constants", "known_error": "In our tests near 300 K, some in PBEsol, crystals that were too anharmonic for this method or had imaginary modes came out at 0.3 to 4 times the measured value."}, "notes": ["An element's sites are numbered in the order in which the structure lists them.", "Wavevectors q are in the reciprocal axes of the conventional cell.", "The values leave out spin–orbit coupling.", "The remaining notes are on the crystal's structure and ground state.", "r²SCAN+rVV10 puts Cu's and Ag's filled d levels too high, so such a compound's gap is typically 0.6 to 1.1 eV too narrow, and can close."], "caution": "Some of these results are doubtful; see the notes after them.", "values": {"conductivity_W_per_m_K": null}, "structure": {"cell": {"a": 9.77, "b": 4.659, "c": 10.083}, "sites": [["Ag", "4i", 0.0841, 0, 0.2859], ["Hg", "2b", 0, 0.5, 0], ["Hg", "2f", 0.25, 0.5, 0.7357], ["S", "4j", 0.006, 0.5, 0.7617], ["I", "2e", 0.25, 0, 0.0219], ["I", "2e", 0.25, 0, 0.5149]], "relaxed_in": "r²SCAN+rVV10", "starting_structure": "a measured one from the Crystallography Open Database"}, "ground_state": {"method": "r²SCAN+rVV10", "program": "dft", "energy_above_hull_meV_per_atom": 0, "magnetic_order": "none"}, "notes_on_the_results": {"notes": ["The conductivity isn't settled, since at 300 K the calculated widths of its phonons are on average 40.6% of their frequencies, counting none as over 100%, and we trust this perturbation theory only up to 8%. Without four-phonon scattering, whose calculated rates are unsure once they are so high, the mean width would be 16.0%. The fitted force constants give no imaginary phonon.", "The solution itself came to 0.18 W/(m K), as a mean over directions. That and the figures below may be far off, and count as no values. In our tests, crystals that were too anharmonic mostly came out at 0.4 to 0.9 times their measured conductivities, but CuI at 4 times. The force constants were fitted to the forces in 86 randomly displaced supercells, with Born charges found by perturbation theory with r²SCAN.", "By direction, the solution came to 0.18 W/(m K) along a, 0.18 along b and 0.18 along c.", "The heat capacity is 1.38 MJ/(m³ K). In displacements as large as classical thermal motion's, the cubic forces are 24% of the harmonic ones. The strongest bonds set that figure, which says little of a loosely held atom. Over all the modes, most of which carry little heat, the phonons' widths are on average 40.6% of their frequencies, and would be 16.0% without four-phonon scattering. Four-phonon collisions make 50% of the scattering of those that carry the heat.", "Half of the heat is carried by phonons below 69 cm⁻¹, and nine tenths below 282, in a spectrum that reaches 343 and whose widest gap runs from 135 to 235. Half is carried by free paths of over 0.45 nm, in modes that hold 5.7% of the heat capacity. Half is carried by phonons that are faster than 0.84 km/s, and half by those that live longer than 0.53 ps. These medians follow whichever modes still carry the heat, so more scattering can raise them.", "By frequency, in steps of 50 cm⁻¹ from zero, the shares of the heat are 38, 34, 15, 0, 2, 4 and 7%. By branch, counted from the lowest at each wavevector, the first 6 carry 6, 6, 4, 0, 1 and 0%, and the other 42 together 82%.", "These are the 8 modes with the largest shares of the heat on this mesh of 455 wavevectors, each with its number of equivalent wavevectors, its frequency, speed and lifetime, and their joint share: branch 2 at q = (1/7, 0, 1/5), ×4, 7 cm⁻¹, 1.1 km/s, 5.9 ps, 2.2%; branch 1 at q = (0, 1/13, 2/5), ×4, 12 cm⁻¹, 1.4 km/s, 3.0 ps, 1.4%; branch 3 at q = (0, 1/13, 0), ×2, 15 cm⁻¹, 2.5 km/s, 1.3 ps, 1.4%; branch 3 at q = (0, 0, 1/5), ×2, 17 cm⁻¹, 2.3 km/s, 1.1 ps, 1.3%; branch 1 at q = (0, 0, 1/5), ×2, 4 cm⁻¹, 0.44 km/s, 25 ps, 1.0%; branch 2 at q = (0, 1/13, 1/5), ×4, 11 cm⁻¹, 1.0 km/s, 2.5 ps, 0.9%; branch 1 at q = (0, 1/13, 1/5), ×4, 8 cm⁻¹, 0.95 km/s, 3.0 ps, 0.9%; branch 30 at q = (3/7, 3/13, 1/5), ×8, 82 cm⁻¹, 1.7 km/s, 0.57 ps, 0.7%. The modes nearest Γ also stand for the longer waves that the mesh misses, so their shares, and those of the lowest frequencies, depend on the mesh. The four-phonon rates are sampled at random, so the lifetime and share of a mode that is scattered mostly that way can be far off.", "It would be 51% higher without four-phonon scattering, 1% higher with one isotope of each element, and the same by relaxation times, which treat every collision as resisting the flow. Tunnelling between modes gives 77% of it, or 0.14 W/(m K), which is left out of the shares of the heat above. In grains of 100 nm, whose walls scatter every phonon, it is 0.18 W/(m K), or 100% as much. That includes 0.14 W/(m K) of tunnelling, which was calculated again with the walls' scattering added to the modes' widths. Of the heat in those grains, tunnelling aside, half is carried below 69 cm⁻¹ and nine tenths below 282, and the lowest three branches carry 16%. With tunnelling, the conductivity within such a grain is 0.18 W/(m K) along a, 0.18 along b and 0.18 along c. Tunnelling isn't calculated again for the mean values without four-phonon scattering and with one isotope of each element, but is held at 0.14 W/(m K).", "By the fitted force constants, the lowest optical mode at Γ is 18 cm⁻¹, with 76% of its kinetic energy on Ag and 15% on I (15% on I2); and the lowest mode of the waves that double the cell, at q = (0, 0, 1/2), is 6 cm⁻¹, moving the atoms mostly along b, with 42% of its kinetic energy on Hg (24% on Hg2 and 17% on Hg1), 29% on Ag and 23% on I (12% on I1 and 11% on I2). Under 40 cm⁻¹ the fit can be off by tens of cm⁻¹, and can hide a weak instability. A mode can be low because its atoms are heavy, so these shares needn't show which atom is held most loosely.", "At 300 K its phonons are strongly damped. Heat then also shifts their frequencies, which is left out, and can change the value by a third or more.", "In its harmonic spectrum, by frozen waves, a mode at Γ or on the zone's boundary is too soft, beside the calculation's noise, to be sure of its frequency or that it's real."]}, "run_times": {"this_property": ["Drawing of randomly displaced supercells: 2 s on 4 vCPUs (Intel Xeon).", "r²SCAN+rVV10 single point, 90 runs: from 11 s (48 atoms, 2×2×2 k-mesh) to 55 s (80 atoms, 2×2×2 k-mesh) on 16 vCPUs, summing to 34 min.", "r²SCAN DFPT permittivity and Born charges with their ground state (16 atoms, 32 k-points, further k-points of its own for the field's response): 36 s on 16 vCPUs (AMD EPYC).", "phono3py and FourPhonon, phonon Boltzmann transport with three-phonon scattering and randomly sampled four-phonon processes, after a fit of force constants to given forces (16 atoms, 455 three-phonon q-points): 2.8 min on 16 vCPUs (AMD EPYC).", "Together these used 10 vCPU-hours."]}}